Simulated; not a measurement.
{"formula": "K2H2P2O6·2H2O", "space_group": "P2_1/c", "property": "a calculation that gave no result", "of": {"calculation": "Bader's analysis"}, "method": {"name": "Bader's analysis, for the crystal as relaxed in r²SCAN", "program": "dft"}, "notes": ["The remaining notes are on the crystal's structure and ground state.", "The gap in r²SCAN is typically 20 to 30% too narrow, by our tests."], "structure": {"cell": {"a": 14.302, "b": 8.923, "c": 6.667, "beta": 98.26}, "sites": [["K", "4e", 0.1307, 0.1594, 0.1173], ["K", "4e", 0.3186, 0.6182, 0.9132], ["H", "4e", 0.0812, 0.6794, 0.7862], ["H", "4e", 0.2026, 0.5627, 0.3921], ["H", "4e", 0.3084, 0.5438, 0.4456], ["H", "4e", 0.3188, 0.1686, 0.5665], ["H", "4e", 0.3172, 0.2165, 0.8939], ["H", "4e", 0.4913, 0.1592, 0.3142], ["P", "4e", 0.0602, 0.5665, 0.0673], ["P", "4e", 0.4896, 0.0518, 0.8498], ["O", "4e", 0.0207, 0.7098, 0.1439], ["O", "4e", 0.1156, 0.6009, 0.8806], ["O", "4e", 0.1228, 0.0288, 0.717], ["O", "4e", 0.2554, 0.5931, 0.4951], ["O", "4e", 0.278, 0.2093, 0.4493], ["O", "4e", 0.3841, 0.0608, 0.778], ["O", "4e", 0.456, 0.6977, 0.6403], ["O", "4e", 0.4587, 0.0578, 0.2841]], "relaxed_in": "r²SCAN", "starting_structure": "a measured one from the Crystallography Open Database"}, "ground_state": {"method": "r²SCAN", "program": "dft", "energy_above_hull_meV_per_atom": 57, "magnetic_order": "none"}, "notes_on_the_results": {"notes": ["The DFT code has no result, since this run didn't finish."]}, "run_times": {"this_calculation": ["r²SCAN single point with Bader charges, stopped by an error, 3 runs (72 atoms, 48 k-points): 7.7 to 9.0 min each on 16 vCPUs (AMD EPYC), summing to 25 min."]}}